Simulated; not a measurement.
{"formula": "PbY2CoO6", "space_group": "P2_1/c", "property": "relaxed structure and formation energy", "method": {"name": "r²SCAN+U (U = 2.3 eV on Co)", "program": "dft", "known_error": "On oxides and halides with a U in our tests, it missed measured formation enthalpies by 0.03 eV per atom and volumes by 1% on average. Its competing phases and elements may have used any of our builds. Put on one zero, their energies agreed within 0.13 meV per atom in nine of ten, but about one magnetic run in fifty ended in another state."}, "notes": ["A learned potential took the relaxation's first steps, and DFT finished it. No distortion of lower symmetry was looked for, except any that an order of spins or orbitals brings, so the crystal may be unstable against one.", "The values with spin–orbit coupling rest on a further run, with no atom moved and the spins started along c. All the others leave it out. In our tests on four compounds of Pb, formation energies lay 0.12 eV per atom below measured enthalpies on average without the coupling, and 0.03 below with it.", "The hull is built from a list of measured and predicted phases of these elements, in the same method. Most of those were relaxed by a learned potential and then loosely by DFT, which in a few left the potential's cell as it was.", "The energies of the metals with a U, and of O₂, F₂ and Cl₂, each have a shift that is fitted to measured formation enthalpies.", "A label such as O1 counts that element's sites, in the structure's order.", "The formation energy is relative to fcc Pb, hcp Y (ferromagnetic in r²SCAN, unlike the real metal; the moments lower that metal by about 40 meV per Y atom), Co's fitted energy and O₂'s fitted energy.", "Our list of phases has no other structure of this formula, so none was compared.", "Its gap is called direct or indirect in the zone of the magnetic cell, which is twice as large as the crystal's primitive cell and folds its bands.", "In our tests on oxides, the gap in r²SCAN with a U missed measured ones by 0.5 eV on average, and was about as often too wide as too narrow.", "r²SCAN+U can choose the wrong magnetic order, or give one to a crystal that really has none."], "caution": "Some of these results are doubtful; see the notes after them.", "structure": {"cell": {"a": 5.428, "b": 5.751, "c": 9.594, "beta": 122.02}, "sites": [["Pb", "2a", 0, 0, 0], ["Y", "4e", 0.2861, 0.0696, 0.756], ["Co", "2d", 0.5, 0, 0.5], ["O", "4e", 0.1064, 0.0655, 0.2499], ["O", "4e", 0.2788, 0.6934, 0.0804], ["O", "4e", 0.3854, 0.1976, 0.069]], "relaxed_in": "r²SCAN+U (U = 2.3 eV on Co)", "before_relaxation": {"source": "a calculated one from the Open Quantum Materials Database", "space_group": "P2_1/c", "cell": {"a": 5.428, "b": 5.792, "c": 9.529, "beta": 122.87}, "sites": [["Pb", "2a", 0, 0, 0], ["Y", "4e", 0.2808, 0.0723, 0.7532], ["Co", "2d", 0.5, 0, 0.5], ["O", "4e", 0.113, 0.0634, 0.2552], ["O", "4e", 0.2681, 0.6877, 0.0735], ["O", "4e", 0.3913, 0.1956, 0.0704]]}}, "values": {"formation_energy_eV_per_atom": -2.526, "energy_above_hull_meV_per_atom": 74, "band_gap_eV": 1.78, "gap_is_direct": true, "least_direct_gap_eV": 1.78, "density_g_per_cm3": 7.06, "volume_Å3_per_atom": 12.7, "magnetic_order": "antiferromagnetic", "kind_of_order_is_decided_in_this_method": true, "net_moment_μB_per_formula_unit": 0.0, "formation_energy_with_spin_orbit_eV_per_atom": -2.502, "band_gap_with_spin_orbit_eV": 1.79, "dimensions_of_bonding": 3, "is_polar": false, "nearest_neighbours_Å": {"Co–O": 2.06, "Pb–O": 2.15, "Y–O": 2.24}, "neighbours": {"Pb": "6 O (2 at 2.15 and 4 at 2.18 Å) [PbO₆ octahedron, angles 86 to 94°]", "Y": "7 O (6 at 2.24 to 2.52 and 1 at 2.85 Å) [1 more O at 3.14 Å]", "Co": "6 O (2 at 2.06, 2 at 2.07 and 2 at 2.24 Å) [CoO₆ octahedron, angles 86 to 94°]", "O1": "1 Pb at 2.18 Å, 2 Y at 2.24 and 2.30 Å and 1 Co at 2.24 Å", "O2": "1 Co at 2.06 Å, 1 Pb at 2.18 Å and 2 Y at 2.25 and 2.44 Å", "O3": "1 Co at 2.07 Å, 1 Pb at 2.15 Å and 3 Y (1 at 2.28, 1 at 2.52 and 1 at 2.85 Å)"}, "shortest_distances_of_other_pairs_Å": {"Y–Co": 3.17, "Pb–Y": 3.24, "Y–Y": 3.74, "Pb–Co": 3.95}, "lowest_mixture_of_other_formulas": [{"formula": "Y2O3", "space_group": "Ia-3", "share_of_atoms": 0.375, "formation_energy_eV_per_atom": -3.96, "structure_is_from": "the Materials Project"}, {"formula": "Pb2Y2O7", "space_group": "Fd-3m", "share_of_atoms": 0.275, "formation_energy_eV_per_atom": -2.414, "structure_is_from": "the Materials Project"}, {"formula": "Co3O4", "space_group": "Fd-3m", "share_of_atoms": 0.233, "formation_energy_eV_per_atom": -1.309, "structure_is_from": "the Materials Project"}, {"formula": "Pb3O4", "space_group": "P4_2/mbc", "share_of_atoms": 0.117, "formation_energy_eV_per_atom": -1.251, "structure_is_from": "the Materials Project"}], "energy_above_that_mixture_meV_per_atom": 74}, "notes_on_the_results": {"notes": ["Through its 6 O, Pb shares edges with 6 Y, and corners with 2 Y and 6 Co. Through its 7 O, Y shares a face with 1 Co, edges with 3 Pb, 3 Y and 1 Co, and corners with 1 Pb, 4 Y and 2 Co. Through its 6 O, Co shares faces with 2 Y, edges with 2 Y, and corners with 6 Pb and 4 Y.", "Occupations of the d shells' natural orbitals, out of 1 for each spin, with U = 2.3 eV on Co: Co, majority 1.00 × 2, 0.99 × 2, 0.98 and minority 0.99, 0.98, 0.15, 0.10, 0.04.", "The electrons with a U may settle in several states, and this is the lowest that a search found in this cell."]}, "run_times": {"relaxation_and_ground_state": ["The learned potential PET-OMat, first guess at the structure, which DFT may not use (20 atoms): 9 s on 4 vCPUs (Intel Xeon).", "r²SCAN+U single point, 8 runs (20 atoms): from 13 s (24 k-points, light settings) to 85 s (36 k-points, spin-polarised) on 4 vCPUs (Intel Xeon), summing to 5.7 min.", "r²SCAN+U single point, 11 runs (spin-polarised): from 15 s (20 atoms, 168 k-points) to 2.9 min (40 atoms, 96 k-points) on 16 vCPUs, summing to 7.6 min.", "r²SCAN+U search for the lowest filling of the orbitals (20 atoms, 12 k-points, spin-polarised, light settings): 5.7 min on 4 vCPUs (Intel Xeon).", "r²SCAN+U search for the lowest filling of the orbitals (40 atoms, 8 k-points, spin-polarised, light settings): 2.3 min on 16 vCPUs (Intel Xeon).", "r²SCAN+U relaxation (20 atoms, 36 k-points, spin-polarised, 6 steps): 21 s on 16 vCPUs (Intel Xeon).", "r²SCAN+U single point with band energies, 3 runs (40 atoms, spin-polarised): from 28 s (18 k-points, bands at 14 k-points) to 4.0 min (96 k-points, bands at 115 k-points) on 16 vCPUs (Intel Xeon), summing to 6.7 min.", "r²SCAN+U+SOC single point with band energies (40 atoms, 18 k-points, bands at 14 k-points): 2.2 min on 16 vCPUs (Intel Xeon).", "Together these used 5.9 vCPU-hours."]}}